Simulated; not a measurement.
{"material": "amorphous SiO₂/largely crystalline HfO₂ with an oxide layer of 75% Gd and 25% Lu", "family": "dipole layers between amorphous silica and largely crystalline hafnia", "design": {"dopant": "Gd", "codopant": "Lu", "share": 25}, "added_cations_1e14_per_cm2": {"Gd": 5.44, "Lu": 1.81}, "method": "Learned potentials made this structure. NEP89 quenched the two films, and PET-MAD relaxed them, and then, with every mass set to 25 u, melted the middle of the stack at 5000 K, held it at 3200 K for 4.5 ps, cooled it to 1400 K in 9 ps and then to 100 K, and relaxed it. r²SCAN in VASP at 420 eV (PAW, Γ point, dipole correction) then relaxed it for up to 12 steps, towards 0.12 eV/Å. Atoms tagged 0 stayed where the potentials put them, and those tagged 2 moved as one body. A threshold shift is the vacuum step of a blank, which is the same stack with a layer of HfO₂, less this stack's. The learned potential is poor for open 4f shells, so it melted Y in place of Gd, and only the DFT relaxation tells the two apart. There Gd is trivalent, with its 4f electrons held in the core, so their levels are left out of the gap. Our DFT code has no PAW file of Eu, Gd or Yb with 4f in the core, so VASP calculated these cells. The undoped ones are our DFT code's.", "check_against_measurements": "This method missed its check: for six elements, differences between mean shifts were 0.32 V off, where 0.25 was allowed and predicting no change gives 0.44. That supports a large change's direction, and not its size. The other quantities are unchecked. Measured with Gd alone, in other stacks: about −0.35 V from a cap of unknown dose, though +0.11 V without the gate's silicon overlayer (Caraveo-Frescas et al., Applied Physics Letters, 2012). No measured shift was compared for Lu.", "limits": "There is no silicon channel, gate metal or fixed charge, and the layer was put at the interface by hand. The potentials have no explicit long-range electrostatics. PET-MAD's energies favour large dipoles more than r²SCAN's do, so it probably exaggerates differences between layers. The slab's free faces can set its gap. The melt's height is fixed by an assumed volume for each oxide, which the added thickness mostly repeats.", "note": "This is one small glass. Its step scatters from glass to glass by 0.6 to 1.2 V, depending on the layer, so only the mean of many is a prediction. A state's shares are of its weight inside VASP's PAW spheres, and another division would give other shares.", "zero_of_the_shifts": "The blank only adds HfO₂ to HfO₂, which should shift nothing, yet its vacuum step lies 0.26 ± 0.05 V from that of the stack with no layer, for an unknown cause. So the zero of these shifts is unsure by about that much, and those from the blank were mostly more negative than the measured ones.", "threshold_shift_of_all_cells_V": {"mean": -0.464, "standard_error": 0.085, "cells": 128, "mean_from_the_stack_with_no_layer": -0.2}, "r2SCAN": {"vacuum_step_hafnia_less_silica_eV": 1.072, "slab_gap_eV": 2.591, "highest_filled_state_shares": {"Si": 0.0, "O": 0.95, "Hf": 0.05, "Lu": 0.0, "Gd": 0.0}, "lowest_empty_state_shares": {"Si": 0.32, "O": 0.57, "Hf": 0.0, "Lu": 0.0, "Gd": 0.1}, "threshold_shift_V": -3.154, "largest_force_left_eV_per_angstrom": 0.129, "dopants": {"Gd": {"effective_coordination_number": 4.85, "oxygen_bond_angstrom": 2.251, "share_of_its_oxygens_on_Si": 0.5, "share_of_its_oxygens_on_Hf": 0.5}, "Lu": {"effective_coordination_number": 5.83, "oxygen_bond_angstrom": 2.203, "share_of_its_oxygens_on_Si": 0.25, "share_of_its_oxygens_on_Hf": 0.67}}, "Si_O_Si_bridges": 40, "oxygens_on_one_Si": 15, "O_O_bonds": 0}, "structure_from_the_learned_potentials": {"cell_angstrom": [10.5, 10.5, 29.0], "elements": "Si Si Si O O Si O Si O O O O O Si O Si O Si O O O Si O O Si O O O O O Si Si Si O Si Si O Si O O O O Si O Si O O O O O Si Si O O O Si Si O O O Si O O Si O O O O O O O O Hf O O O Hf O O O O O O O O O O O Hf Hf O O O O Hf O Hf Hf Hf Hf Hf O O O O Hf O Hf O Hf Hf O O O O Hf O O Hf O Hf Hf Hf O O Hf Hf O Hf Hf O O O O Hf O O O O O O O O O O O O O Lu O Gd O O Gd Gd Gd Lu Gd O O O O O Gd", "tags": "10000010011110101010001000001111110011000001101000111111111011110110100012221221221222211111122111212121121212221121112221122111221221211122122111111111111111111111", "positions_angstrom": [[4.696, 6.518, 11.866], [4.351, 6.326, 8.744], [2.448, 8.462, 7.895], [2.838, 4.144, 6.055], [7.627, 9.33, 5.197], [5.653, 1.527, 7.644], [5.18, 0.758, 8.948], [7.677, 0.293, 5.891], [6.146, 0.677, 6.325], [6.917, 1.175, 11.896], [10.023, 8.291, 16.482], [4.058, 6.294, 10.352], [3.679, 7.357, 12.867], [7.079, 5.138, 5.997], [7.765, 9.564, 10.969], [1.261, 4.443, 6.305], [9.702, 9.207, 14.076], [0.442, 7.311, 6.246], [4.489, 9.476, 10.693], [1.574, 8.473, 6.511], [0.241, 3.421, 5.503], [9.214, 2.897, 5.82], [10.368, 6.593, 14.173], [8.537, 1.519, 5.161], [8.112, 7.9, 5.827], [5.745, 7.101, 8.585], [7.882, 7.853, 7.448], [10.353, 6.924, 7.696], [9.398, 4.679, 9.319], [0.857, 7.939, 12.151], [0.778, 7.806, 10.495], [8.259, 0.666, 11.183], [8.484, 8.076, 10.823], [0.736, 6.206, 10.094], [7.291, 6.694, 8.437], [4.309, 4.074, 6.733], [9.933, 0.608, 16.214], [10.344, 9.642, 15.607], [3.362, 9.729, 8.243], [4.557, 2.524, 7.046], [8.149, 4.062, 5.436], [8.451, 0.153, 7.309], [8.473, 1.536, 8.178], [9.873, 8.534, 10.157], [3.943, 10.445, 9.563], [7.405, 5.312, 7.589], [1.74, 8.441, 9.396], [3.285, 7.091, 7.809], [7.002, 2.208, 8.247], [9.685, 7.836, 5.393], [4.19, 1.191, 14.326], [8.807, 3.963, 10.591], [7.943, 6.868, 9.896], [8.766, 7.495, 12.305], [9.558, 0.916, 12.125], [10.457, 2.2, 12.569], [2.653, 1.068, 11.857], [8.815, 1.393, 9.786], [1.463, 2.146, 12.045], [4.376, 4.826, 8.168], [10.06, 7.861, 13.25], [5.571, 1.964, 14.656], [4.783, 5.044, 12.626], [0.149, 5.597, 8.708], [0.984, 4.418, 7.924], [2.927, 1.014, 10.26], [2.954, 1.62, 15.197], [9.368, 2.627, 7.418], [10.355, 2.623, 14.097], [7.318, 6.586, 5.263], [1.026, 5.926, 5.667], [5.529, 4.662, 5.808], [1.432, 9.874, 19.767], [3.804, 6.387, 22.017], [6.292, 1.141, 23.776], [3.805, 9.886, 22.018], [6.597, 2.897, 19.671], [6.334, 6.387, 21.819], [1.087, 6.383, 21.84], [7.867, 3.025, 17.805], [6.291, 4.638, 23.773], [3.492, 1.133, 23.837], [8.027, 9.828, 18.091], [8.732, 8.135, 23.839], [1.046, 4.634, 23.796], [6.292, 8.143, 23.769], [9.061, 2.88, 22.024], [5.163, 4.555, 20.091], [6.597, 9.887, 19.637], [2.747, 8.852, 13.997], [2.45, 8.078, 19.85], [8.04, 6.388, 18.144], [9.733, 4.744, 16.367], [6.334, 9.894, 21.815], [2.343, 6.384, 23.42], [7.712, 8.144, 19.94], [1.407, 6.338, 19.738], [9.17, 4.657, 18.387], [10.179, 1.132, 22.319], [9.269, 0.994, 18.365], [7.584, 9.885, 23.404], [10.436, 4.566, 20.105], [1.088, 9.885, 21.838], [5.251, 2.787, 18.093], [2.504, 4.582, 19.857], [2.343, 2.883, 23.419], [5.223, 8.186, 20.128], [10.176, 4.632, 22.322], [10.434, 8.064, 20.21], [7.584, 6.385, 23.406], [2.343, 9.884, 23.42], [9.061, 9.883, 22.023], [5.259, 10.075, 18.132], [2.697, 10.062, 18.13], [6.336, 2.883, 21.817], [1.318, 2.873, 19.702], [2.656, 2.793, 17.96], [10.488, 9.874, 18.453], [7.584, 2.881, 23.405], [3.492, 8.134, 23.836], [4.923, 4.637, 22.3], [3.977, 4.662, 18.323], [6.601, 6.403, 19.68], [1.088, 2.878, 21.837], [3.807, 2.886, 22.02], [9.216, 8.146, 18.518], [3.908, 1.125, 18.581], [5.228, 6.317, 18.224], [4.922, 8.138, 22.298], [4.924, 1.136, 22.299], [2.291, 10.175, 12.513], [1.047, 8.136, 23.797], [8.73, 4.631, 23.837], [1.418, 9.646, 15.202], [10.177, 8.134, 22.322], [7.737, 1.197, 19.756], [4.684, 4.59, 16.231], [10.427, 1.206, 20.154], [1.048, 1.136, 23.796], [8.734, 1.131, 23.838], [2.503, 1.194, 20.057], [9.062, 6.384, 22.027], [3.49, 4.636, 23.834], [5.197, 1.173, 20.183], [9.816, 3.549, 11.757], [4.447, 10.032, 14.196], [4.015, 1.639, 12.675], [7.316, 3.963, 10.965], [6.353, 3.313, 16.194], [1.721, 4.589, 15.273], [3.556, 5.461, 14.638], [2.588, 6.202, 17.9], [0.005, 2.768, 18.089], [9.388, 4.604, 14.347], [3.954, 8.177, 18.272], [6.091, 3.204, 12.708], [0.887, 6.425, 16.287], [1.194, 2.579, 16.091], [2.753, 7.331, 15.36], [7.71, 4.592, 19.887], [0.038, 6.383, 18.267], [6.044, 7.414, 11.899], [7.319, 4.0, 14.303], [5.762, 9.502, 12.268]]}, "structure_after_r2SCAN": {"cell_angstrom": [10.5, 10.5, 29.0], "elements": "Si Si Si O O Si O Si O O O O O Si O Si O Si O O O Si O O Si O O O O O Si Si Si O Si Si O Si O O O O Si O Si O O O O O Si Si O O O Si Si O O O Si O O Si O O O O O O O O Hf O O O Hf O O O O O O O O O O O Hf Hf O O O O Hf O Hf Hf Hf Hf Hf O O O O Hf O Hf O Hf Hf O O O O Hf O O Hf O Hf Hf Hf O O Hf Hf O Hf Hf O O O O Hf O O O O O O O O O O O O O Lu O Gd O O Gd Gd Gd Lu Gd O O O O O Gd", "tags": "10000010011110101010001000001111110011000001101000111111111011110110100012221221221222211111122111212121121212221121112221122111221221211122122111111111111111111111", "positions_angstrom": [[4.809, 6.496, 11.787], [4.351, 6.326, 8.744], [2.448, 8.462, 7.895], [2.838, 4.144, 6.055], [7.627, 9.33, 5.197], [5.653, 1.527, 7.644], [5.24, 0.693, 8.914], [7.677, 0.293, 5.891], [6.146, 0.677, 6.325], [6.873, 1.095, 11.783], [10.014, 8.112, 16.302], [4.052, 6.292, 10.331], [3.911, 7.478, 12.757], [7.079, 5.138, 5.997], [7.784, 9.439, 11.053], [1.261, 4.443, 6.305], [9.522, 9.053, 13.949], [0.442, 7.311, 6.246], [4.525, 9.428, 10.652], [1.574, 8.473, 6.511], [0.241, 3.421, 5.503], [9.214, 2.897, 5.82], [10.483, 6.494, 14.118], [8.537, 1.519, 5.161], [8.112, 7.9, 5.827], [5.745, 7.101, 8.585], [7.882, 7.853, 7.448], [10.353, 6.924, 7.696], [9.411, 4.69, 9.296], [0.929, 7.903, 12.158], [0.787, 7.794, 10.498], [8.242, 0.559, 11.148], [8.453, 7.941, 10.872], [0.784, 6.195, 10.082], [7.291, 6.694, 8.437], [4.309, 4.074, 6.733], [9.818, 0.446, 16.056], [10.235, 9.497, 15.457], [3.362, 9.729, 8.243], [4.557, 2.524, 7.046], [8.149, 4.062, 5.436], [8.451, 0.153, 7.309], [8.473, 1.536, 8.178], [9.848, 8.464, 10.218], [3.99, 10.42, 9.55], [7.405, 5.312, 7.589], [1.704, 8.454, 9.37], [3.285, 7.091, 7.809], [7.002, 2.208, 8.247], [9.685, 7.836, 5.393], [4.146, 1.108, 14.259], [8.738, 4.031, 10.555], [7.995, 6.78, 9.852], [8.864, 7.189, 12.243], [9.531, 0.851, 12.086], [10.421, 2.154, 12.464], [2.628, 1.079, 11.765], [8.802, 1.243, 9.742], [1.4, 2.131, 11.857], [4.376, 4.826, 8.168], [10.081, 7.729, 13.21], [5.576, 1.796, 14.555], [4.824, 5.042, 12.539], [0.162, 5.6, 8.713], [0.984, 4.418, 7.924], [3.01, 1.045, 10.189], [2.926, 1.496, 15.153], [9.368, 2.627, 7.418], [10.355, 2.583, 13.983], [7.318, 6.586, 5.263], [1.026, 5.926, 5.667], [5.529, 4.662, 5.808], [1.481, 9.685, 19.538], [3.877, 6.183, 21.778], [6.364, 0.936, 23.538], [3.877, 9.682, 21.78], [6.652, 2.693, 19.476], [6.406, 6.183, 21.581], [1.159, 6.179, 21.602], [7.91, 2.861, 17.604], [6.363, 4.434, 23.535], [3.565, 0.929, 23.598], [8.063, 9.626, 17.903], [8.804, 7.931, 23.601], [1.119, 4.429, 23.558], [6.364, 7.939, 23.531], [9.133, 2.676, 21.786], [5.224, 4.343, 19.876], [6.631, 9.686, 19.415], [2.678, 8.786, 13.834], [2.492, 7.882, 19.573], [8.093, 6.184, 17.934], [9.884, 4.542, 16.206], [6.406, 9.69, 21.577], [2.416, 6.18, 23.181], [7.758, 7.94, 19.722], [1.466, 6.151, 19.536], [9.225, 4.469, 18.23], [10.251, 0.928, 22.081], [9.309, 0.789, 18.192], [7.657, 9.681, 23.166], [10.499, 4.38, 19.893], [1.16, 9.681, 21.6], [5.289, 2.579, 17.901], [2.557, 4.406, 19.67], [2.415, 2.678, 23.181], [5.286, 7.991, 19.875], [10.248, 4.428, 22.084], [10.501, 7.873, 19.99], [7.657, 6.18, 23.168], [2.416, 9.68, 23.182], [9.133, 9.679, 21.784], [5.304, 9.911, 17.898], [2.717, 9.902, 17.891], [6.408, 2.679, 21.578], [1.385, 2.677, 19.518], [2.701, 2.642, 17.798], [10.524, 9.679, 18.238], [7.656, 2.677, 23.167], [3.564, 7.93, 23.597], [4.995, 4.432, 22.062], [4.023, 4.449, 18.163], [6.652, 6.211, 19.461], [1.161, 2.674, 21.599], [3.879, 2.681, 21.782], [9.258, 7.952, 18.343], [3.947, 0.931, 18.369], [5.279, 6.091, 18.013], [4.994, 7.934, 22.06], [4.996, 0.932, 22.061], [2.268, 10.162, 12.356], [1.12, 7.931, 23.558], [8.803, 4.427, 23.599], [1.27, 9.536, 14.918], [10.249, 7.93, 22.083], [7.778, 1.006, 19.535], [4.738, 4.37, 16.078], [10.498, 0.996, 19.936], [1.12, 0.932, 23.558], [8.806, 0.927, 23.6], [2.557, 0.996, 19.834], [9.134, 6.18, 21.789], [3.563, 4.432, 23.596], [5.249, 0.965, 19.952], [9.722, 3.499, 11.684], [4.355, 9.963, 14.104], [3.939, 1.66, 12.64], [7.235, 3.999, 10.864], [6.376, 3.095, 16.075], [1.812, 4.538, 15.092], [3.668, 5.41, 14.581], [2.63, 5.96, 17.653], [0.028, 2.582, 17.941], [9.338, 4.563, 14.214], [3.997, 7.986, 17.992], [6.032, 3.109, 12.615], [0.961, 6.294, 16.157], [1.172, 2.575, 15.966], [2.787, 7.322, 15.23], [7.763, 4.393, 19.676], [0.076, 6.206, 18.08], [6.214, 7.315, 11.723], [7.267, 3.894, 14.206], [5.74, 9.379, 12.318]]}, "run_times": ["melt and quench of 2 cells with the learned potential PET-MAD, 64 runs (164 atoms): 1,991 to 5,593 s each on 4 vCPUs (AMD EPYC, Intel Xeon).", "r²SCAN relaxation in VASP, 128 runs (164 atoms): 2,190 to 6,919 s each on 16 vCPUs (AMD EPYC, Intel Xeon).", "a step, with no result as it stopped with an error, 8 runs: 3,705 to 4,633 s each on 16 vCPUs (AMD EPYC, Intel Xeon)."]}